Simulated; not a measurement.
{"formula": "Pt15CuZn4", "space_group": "P4/mmm", "property": "electric field gradients and quadrupole couplings", "method": {"name": "r²SCAN", "program": "dft", "known_error": "These runs use's own PAW data, which differ from the ground state's."}, "notes": ["The gradients are for atoms at rest. Vzz is the tensor's principal value of largest size. A coupling is the size of eQVzz/h, for the isotope's tabulated quadrupole moment Q (Stone, IAEA, INDC(NDS)-0833, 2021). A site's number counts its element's sites in the structure's order.", "Spin–orbit coupling is left out, which can move the gradients at and beside Pt. In our tests it moved some heavy elements' by next to nothing, and Bi's in Bi₂Se₃ by over half."], "caution": "Some of these results are doubtful; see the notes after them.", "structure": {"cell": {"a": 3.892, "c": 19.412}, "sites": [["Pt", "1a", 0, 0, 0], ["Pt", "2e", 0, 0.5, 0.5], ["Pt", "2g", 0, 0, 0.1988], ["Pt", "2g", 0, 0, 0.3994], ["Pt", "4i", 0, 0.5, 0.0988], ["Pt", "4i", 0, 0.5, 0.2993], ["Cu", "1c", 0.5, 0.5, 0], ["Zn", "2h", 0.5, 0.5, 0.1993], ["Zn", "2h", 0.5, 0.5, 0.4]], "relaxed_in": "r²SCAN", "starting_structure": "a calculated one from the Alexandria database"}, "values": {"sites": {"Pt1": {"Vzz_1e21_V_per_m2": -6.51, "asymmetry": 0.0, "Vzz_axis": "along c"}, "Pt2": {"Vzz_1e21_V_per_m2": -7.55, "asymmetry": 0.0, "Vzz_axis": "at right angles to c"}, "Pt3": {"Vzz_1e21_V_per_m2": -9.07, "asymmetry": 0.0, "Vzz_axis": "along c"}, "Pt4": {"Vzz_1e21_V_per_m2": -8.02, "asymmetry": 0.0, "Vzz_axis": "along c"}, "Pt5": {"Vzz_1e21_V_per_m2": -9.02, "asymmetry": 0.06, "Vzz_axis": "at right angles to c"}, "Pt6": {"Vzz_1e21_V_per_m2": -9.08, "asymmetry": 0.14, "Vzz_axis": "at right angles to c"}, "Cu": {"Vzz_1e21_V_per_m2": null}, "Zn1": {"Vzz_1e21_V_per_m2": -0.16, "asymmetry": 0.0, "isotope": "67Zn", "quadrupole_coupling_size_MHz": 0.46, "highest_NQR_line_MHz": 0.138}, "Zn2": {"Vzz_1e21_V_per_m2": null}}}, "ground_state": {"method": "r²SCAN", "program": "dft", "energy_above_hull_meV_per_atom": 0, "magnetic_order": "none"}, "notes_on_the_results": {"notes": ["In 10²¹ V/m², Vzz comes out as −0.23 (asymmetry 0.00) at Cu and −0.02 (asymmetry 0.00) at Zn2. That isn't given as a value, since it changes much with the k-points.", "At Pt1, a coarser mesh of k-points changes the gradient by 10%.", "At Pt4, a coarser mesh of k-points changes the gradient by 6%.", "At Pt5, a coarser mesh of k-points changes the gradient by 5%.", "At Pt6, a coarser mesh of k-points changes the gradient by 6%.", "By Löwdin's projections in the DFT code, Pt3's d orbitals hold 9.06 electrons, and dxy + dx²−y² − (dxz + dyz)/2 − dz² is +0.11, with z along the axis of Vzz; Pt5's d orbitals hold 9.03 electrons, and dxy + dx²−y² − (dxz + dyz)/2 − dz² is +0.09, with z along the axis of Vzz; Pt6's d orbitals hold 9.06 electrons, and dxy + dx²−y² − (dxz + dyz)/2 − dz² is +0.11, with z along the axis of Vzz. These counts move charge from anions to cations, so they compare only between sites with like neighbours, and to about 0.03 electron. A positive imbalance makes Vzz more positive, but uneven p orbitals, which aren't counted, often outweigh it.", "The gradient at Pt1, Pt2, Pt3, Pt4, Pt5 and Pt6 is what is left of large parts that cancel.", "At Zn1, a coarser mesh of k-points may change the gradient by up to a quarter, or by 0.04 × 10²¹ V/m² where it is small.", "We haven't compared a gradient at Pt1, Pt2, Pt3, Pt4, Pt5 and Pt6 with measurement, so the known error doesn't cover it."]}, "run_times": {"this_property": ["r²SCAN single point with electric field gradients (20 atoms, 676 k-points): 3.2 min on 4 vCPUs (Intel Xeon).", "r²SCAN single point with electric field gradients on a coarser k-mesh as a check (20 atoms, 324 k-points): 2.0 min on 4 vCPUs (Intel Xeon).", "r²SCAN single point (20 atoms, 864 k-points): 65 s on 16 vCPUs (Intel Xeon).", "Together these used 38 vCPU-minutes."]}}